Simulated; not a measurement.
{"formula": "C12H10Br2Te", "space_group": "I4_1", "property": "effective masses", "method": {"name": "r²SCAN+rVV10 without spin–orbit coupling or phonons, as the bare bands' conductivity masses, averaged over each edge's carriers at 300 K", "program": "The DFT code and BoltzTraP2 26.3.1", "known_error": "We have no test on crystals of molecules, whose masses depend strongly on the functional, and whose real carriers often hop as small polarons."}, "notes": ["A carrier's mass is the harmonic mean over directions.", "The distance to the next band is the least at one k-point, among the states within 0.1 eV of the edge.", "Spin–orbit coupling on its heavy atoms can change the masses markedly.", "Coordinates of k are in the reciprocal axes of the conventional cell.", "The remaining notes are on the crystal's structure and ground state.", "In a crystal of molecules, the gap in r²SCAN+rVV10 was typically 35 to 45% narrower than by G₀W₀ in our tests."], "structure": {"cell": {"a": 11.363, "c": 9.444}, "sites": [["C", "8b", 0.0043, 0.6406, 0], ["C", "8b", 0.0047, 0.8284, 0.1853], ["C", "8b", 0.0828, 0.3522, 0.1032], ["C", "8b", 0.082, 0.2573, 0.1961], ["C", "8b", 0.0914, 0.8201, 0.0822], ["C", "8b", 0.0915, 0.7258, 0.9881], ["H", "8b", 0.0053, 0.9015, 0.259], ["H", "8b", 0.0815, 0.1508, 0.8616], ["H", "8b", 0.1135, 0.6595, 0.3245], ["H", "8b", 0.1491, 0.251, 0.2771], ["H", "8b", 0.1594, 0.7192, 0.9082], ["Te", "4a", 0, 0, 0.6001], ["Br", "8b", 0.0088, 0.2378, 0.5946]], "relaxed_in": "r²SCAN+rVV10", "starting_structure": "a measured one from the Crystallography Open Database"}, "values": {"electron_mass_mₑ": 2.8, "electron_masses_by_direction_mₑ": {"in the ab plane": 2.1, "along c": 8.7}, "electron_density_of_states_mass_mₑ": 2.7, "effective_density_of_conduction_states_at_300_K_per_cm3": 1.1e+20, "conduction_bottom_at": "zone-boundary point k = (1, 0, 0)", "distance_to_the_next_conduction_band_eV": 0.05, "hole_mass_mₑ": 2.6, "hole_masses_by_direction_mₑ": {"in the ab plane": 2.0, "along c": 7.6}, "hole_density_of_states_mass_mₑ": 2.6, "effective_density_of_valence_states_at_300_K_per_cm3": 1e+20, "valence_top_at": "Γ", "distance_to_the_next_valence_band_eV": 0.12}, "ground_state": {"method": "r²SCAN+rVV10", "program": "dft", "energy_above_hull_meV_per_atom": 165, "magnetic_order": "none"}, "run_times": {"this_property": ["r²SCAN+rVV10 single point with band energies, 5 runs (50 atoms, 3×3×3 k-mesh): from 7 s (bands at 18 k-points) to 67 s (bands at 320 k-points) on 16 vCPUs (AMD EPYC), summing to 3.0 min.", "BoltzTraP2, band interpolation and Boltzmann transport (50 atoms, 10 bands, 165 irreducible k-points): 5 s on 4 vCPUs (AMD EPYC).", "Together these used 48 vCPU-minutes."]}}